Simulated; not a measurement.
{"formula": "Rb6OBr4", "space_group": "R-3c", "property": "phonon spectrum", "method": {"name": "harmonic phonons by finite displacements in r²SCAN+rVV10", "program": "The DFT code for the forces and phonopy 4.13 for the interpolation, with our own scripts for the force constants and sums", "known_error": "In our tests of r²SCAN on insulators without moments, the highest optical frequency at Γ, without any longitudinal shift, was typically 1.3% from the measured one (91 crystals) and the entropy at 298 K 1.2% (62), with nine in ten within about 6 and 4%, but one soft polar mode was 30% too low."}, "notes": ["The force constants are from frozen waves at 4 distinct wavevectors, on a superlattice that is at least 18 Å across.", "The LO–TO splitting is from Born charges and ε∞ found by perturbation theory with r²SCAN.", "The optical frequencies at Γ are without the shift of the longitudinal modes.", "The sums over the modes are given whether or not the crystal survives to each temperature, and leave out anharmonicity and thermal expansion.", "An instability between the calculated wavevectors could be missed, as could a weak one to a uniform strain.", "The Debye temperature is that of a Debye spectrum with the same mean frequency, and can lie far from the usual one, which rests on the sound waves.", "The dispersion's lines are in the reciprocal axes of the conventional cell, and run from Γ up to the wave that doubles the primitive cell. A point with * is interpolated, which is least sure for the lowest branches, and can make a real mode imaginary. At ζ = 0 the longitudinal modes have their shift for that direction.", "Wavevectors q are in the reciprocal axes of the conventional cell.", "The remaining notes are on the crystal's structure and ground state.", "The gap in r²SCAN+rVV10 is typically 20 to 30% too narrow, by our tests."], "values": {"has_imaginary_modes": false, "highest_frequency_cm-1": 291, "optical_frequencies_at_gamma_cm-1": [24, 24, 45, 46, 46, 51, 51, 52, 52, 54, 54, 57, 57, 57, 60, 60, 65, 65, 65, 65, 66, 66, 70, 71, 72, 72, 74, 76, 76, 79, 82, 82, 82, 83, 83, 84, 84, 87, 87, 91, 92, 92, 94, 94, 96, 97, 97, 97, 103, 103, 104, 104, 107, 117, 120, 124, 127, 255, 255, 256, 263, 263, 269], "highest_longitudinal_frequency_at_gamma_cm-1": 291, "frequencies_at_zone_boundary_cm-1": {"q = (1/2, 0, 1/2)": [24, 24, 26, 26, 40, 40, 43, 43, 45, 45, 50, 50, 53, 53, 55, 55, 58, 58, 63, 63, 67, 67, 69, 69, 69, 69, 74, 74, 75, 75, 75, 75, 76, 76, 78, 78, 84, 84, 85, 85, 87, 87, 89, 89, 90, 90, 98, 98, 99, 99, 101, 101, 102, 102, 108, 108, 120, 120, 129, 129, 258, 258, 261, 261, 279, 279], "q = (0, 1/2, 1)": [25, 28, 29, 36, 38, 39, 39, 41, 42, 45, 50, 52, 56, 56, 56, 58, 59, 60, 61, 63, 64, 65, 66, 66, 69, 70, 71, 72, 73, 74, 74, 75, 78, 78, 80, 82, 82, 83, 84, 84, 85, 87, 88, 90, 91, 91, 95, 97, 99, 100, 101, 101, 101, 104, 105, 109, 119, 123, 125, 132, 255, 257, 260, 261, 282, 284], "q = (0, 0, 3/2)": [31, 31, 31, 31, 40, 40, 40, 40, 42, 42, 43, 43, 59, 59, 59, 59, 59, 59, 64, 64, 64, 64, 70, 70, 70, 70, 70, 70, 73, 73, 76, 76, 76, 76, 81, 81, 81, 81, 81, 81, 89, 89, 89, 89, 95, 95, 96, 96, 96, 96, 100, 100, 103, 103, 103, 103, 121, 121, 127, 127, 267, 267, 267, 267, 271, 271]}, "dispersion_cm-1": {"(ζ, 0, 0)": {"ζ = 0": [0, 0, 0, 24, 24, 45, 46, 47, 51, 51, 52, 52, 54, 55, 57, 57, 57, 60, 60, 65, 65, 65, 65, 67, 69, 70, 71, 72, 72, 74, 75, 79, 80, 82, 82, 82, 83, 83, 84, 85, 87, 87, 91, 92, 92, 94, 96, 97, 97, 97, 97, 103, 104, 104, 107, 116, 117, 120, 124, 127, 255, 256, 263, 263, 269, 287], "ζ = 3/4*": [28, 29, 30, 33, 36, 38, 38, 43, 45, 48, 48, 50, 54, 55, 57, 58, 59, 60, 61, 62, 64, 66, 66, 67, 69, 71, 72, 73, 74, 75, 75, 76, 76, 78, 80, 82, 82, 83, 84, 85, 85, 87, 88, 89, 89, 91, 94, 96, 100, 100, 101, 101, 102, 102, 105, 107, 119, 122, 125, 131, 258, 261, 261, 263, 277, 281], "ζ = 3/2": [25, 28, 29, 36, 38, 39, 39, 41, 42, 45, 50, 52, 56, 56, 56, 58, 59, 60, 61, 63, 64, 65, 66, 66, 69, 70, 71, 72, 73, 74, 74, 75, 78, 78, 80, 82, 82, 83, 84, 84, 85, 87, 88, 90, 91, 91, 95, 97, 99, 100, 101, 101, 101, 104, 105, 109, 119, 123, 125, 132, 255, 257, 260, 261, 282, 284]}, "(ζ, ζ, 0)": {"ζ = 0": [0, 0, 0, 24, 24, 45, 46, 47, 51, 51, 52, 52, 54, 55, 57, 57, 57, 60, 60, 65, 65, 65, 65, 67, 69, 70, 71, 72, 72, 74, 75, 79, 80, 82, 82, 82, 83, 83, 84, 85, 87, 87, 91, 92, 92, 94, 96, 97, 97, 97, 97, 103, 104, 104, 107, 116, 117, 120, 124, 127, 255, 256, 263, 263, 269, 287], "ζ = 1/3*": [22, 25, 28, 34, 35, 35, 40, 43, 45, 46, 52, 52, 53, 55, 56, 56, 58, 60, 62, 63, 63, 66, 66, 68, 69, 70, 71, 71, 75, 75, 76, 76, 78, 80, 80, 81, 82, 82, 84, 84, 86, 88, 89, 90, 90, 92, 95, 95, 98, 100, 100, 101, 102, 105, 106, 110, 119, 122, 125, 130, 255, 259, 260, 261, 279, 283], "ζ = 1/2": [25, 28, 29, 36, 38, 39, 39, 41, 42, 45, 50, 52, 56, 56, 56, 58, 59, 60, 61, 63, 64, 65, 66, 66, 69, 70, 71, 72, 73, 74, 74, 75, 78, 78, 80, 82, 82, 83, 84, 84, 85, 87, 88, 90, 91, 91, 95, 97, 99, 100, 101, 101, 101, 104, 105, 109, 119, 123, 125, 132, 255, 257, 260, 261, 282, 284]}, "(0, 0, ζ)": {"ζ = 0": [0, 0, 0, 24, 24, 45, 46, 46, 51, 51, 52, 52, 54, 55, 57, 57, 57, 60, 60, 65, 65, 65, 65, 67, 67, 70, 71, 72, 72, 75, 75, 79, 80, 82, 82, 83, 83, 83, 84, 84, 87, 87, 92, 92, 93, 94, 94, 96, 97, 97, 97, 103, 103, 104, 104, 107, 117, 120, 127, 138, 255, 255, 263, 263, 269, 291], "ζ = 3/4*": [24, 24, 32, 32, 39, 39, 41, 42, 45, 47, 50, 50, 54, 54, 54, 58, 58, 60, 62, 62, 66, 66, 67, 67, 68, 68, 74, 74, 74, 76, 76, 76, 78, 78, 80, 80, 80, 80, 85, 85, 86, 86, 87, 87, 90, 91, 97, 97, 99, 99, 101, 101, 103, 104, 104, 107, 119, 120, 126, 134, 258, 258, 262, 268, 268, 286], "ζ = 3/2": [31, 31, 31, 31, 40, 40, 40, 40, 42, 42, 43, 43, 59, 59, 59, 59, 59, 59, 64, 64, 64, 64, 70, 70, 70, 70, 70, 70, 73, 73, 76, 76, 76, 76, 81, 81, 81, 81, 81, 81, 89, 89, 89, 89, 95, 95, 96, 96, 96, 96, 100, 100, 103, 103, 103, 103, 121, 121, 127, 127, 267, 267, 267, 267, 271, 271]}}, "density_of_states": {"bin_width_cm-1": 20, "percent_of_modes": [1, 8, 17, 26, 23, 11, 5, 0, 0, 0, 0, 0, 3, 5, 1]}, "mean_frequency_cm-1": 92, "mean_frequency_by_element_cm-1": {"Rb": 77, "O": 256, "Br": 73}, "debye_temperature_of_the_mean_frequency_K": 176, "widest_gap_cm-1": 117, "branch_groups": [{"branches": 60, "range_cm-1": [0, 138], "kinetic_energy_percent": {"Rb": 60, "Br": 40}}, {"branches": 6, "range_cm-1": [255, 291], "kinetic_energy_percent": {"O": 95}}], "zero_point_energy_meV_per_atom": 17.1, "vibrational_free_energy_meV_per_atom": {"50 K": 15, "100 K": 6, "200 K": -28, "298 K": -74, "600 K": -259, "1000 K": -564}, "vibrational_entropy_J_per_K_mol_atoms": {"50 K": 11.2, "100 K": 24.2, "200 K": 39.9, "298 K": 49.5, "600 K": 66.8, "1000 K": 79.5}, "isochoric_heat_capacity_J_per_K_mol_atoms": {"50 K": 15.6, "100 K": 21.2, "200 K": 23.8, "298 K": 24.4, "600 K": 24.8, "1000 K": 24.9}, "isochoric_specific_heat_at_298_K_J_per_g_K": 0.316, "mean_on_site_force_constant_N_per_m": {"Rb": 35, "O": 64, "Br": 28}, "rms_displacement_along_one_axis_at_298_K_Å": {"Rb": 0.163, "O": 0.141, "Br": 0.177}, "rms_displacement_along_one_axis_at_0_K_Å": {"Rb": 0.055, "O": 0.07, "Br": 0.059}, "rms_displacement_by_axis_at_298_K_Å": {"Rb": {"c": 0.157, "perpendicular to c": 0.165}, "O": {"c": 0.133, "perpendicular to c": 0.145}, "Br": {"c": 0.165, "perpendicular to c": 0.182}}}, "structure": {"cell": {"a": 12.864, "c": 16.465}, "sites": [["Rb", "36f", 0.0253, 0.1823, 0.4041], ["O", "6b", 0, 0, 0], ["Br", "6a", 0, 0, 0.25], ["Br", "18e", 0.3711, 0, 0.25]], "relaxed_in": "r²SCAN+rVV10", "starting_structure": "a measured one from the Crystallography Open Database"}, "ground_state": {"method": "r²SCAN+rVV10", "program": "dft", "energy_above_hull_meV_per_atom": 0, "magnetic_order": "none"}, "notes_on_the_results": {"notes": ["The zone's boundary is listed only where a wave doubles the cell. The softest mode there has 51% of its kinetic energy on Rb and 48% on Br. Br moves furthest."]}, "run_times": {"this_property": ["r²SCAN+rVV10 single point (22 atoms, 32 k-points): 33 s on 4 vCPUs (AMD EPYC).", "r²SCAN+rVV10 single point, 56 runs: from 15 s (22 atoms, 32 k-points) to 48 s (44 atoms, 16 k-points) on 16 vCPUs (AMD EPYC), summing to 31 min.", "r²SCAN DFPT permittivity and Born charges with their ground state (22 atoms, 3×3×3 k-mesh, further k-points of its own for the field's response): 21 s on 16 vCPUs (AMD EPYC).", "phonopy, phonon spectrum and thermal properties from given force constants (22 atoms): 4 s on 4 vCPUs (AMD EPYC).", "phonopy, phonon density of states from given force constants (22 atoms): 2 s on 4 vCPUs (AMD EPYC).", "phonopy, phonon dispersion from given force constants (22 atoms): 2 s on 4 vCPUs (AMD EPYC).", "Together these used 8.5 vCPU-hours."]}}